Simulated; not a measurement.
{"material": "amorphous SiO₂/largely crystalline HfO₂ with an oxide layer of 75% Zr and 25% Ga", "family": "dipole layers between amorphous silica and largely crystalline hafnia", "design": {"dopant": "Ga", "codopant": "Zr", "share": 75}, "added_cations_1e14_per_cm2": {"Ga": 1.81, "Zr": 5.44}, "method": "Learned potentials made this structure. NEP89 quenched the two films, and PET-MAD relaxed them, and then, with every mass set to 25 u, melted the middle of the stack at 5000 K, held it at 3200 K for 4.5 ps, cooled it to 1400 K in 9 ps and then to 100 K, and relaxed it. r²SCAN at 500 eV (PAW, Γ point, dipole correction) then relaxed it for up to 12 steps, towards 0.12 eV/Å. Atoms tagged 0 stayed where the potentials put them, and those tagged 2 moved as one body. The undoped stacks' and crystalline oxides' values were calculated beforehand in the DFT code, with the same PAW files. A threshold shift is the vacuum step of a blank, which is the same stack with a layer of HfO₂, less this stack's.", "check_against_measurements": "This method missed its check: for six elements, differences between mean shifts were 0.32 V off, where 0.25 was allowed and predicting no change gives 0.44. That supports a large change's direction, and not its size. The other quantities are unchecked. No measured shift was compared for Ga. No measured shift was compared for Zr.", "limits": "There is no silicon channel, gate metal or fixed charge, and the layer was put at the interface by hand. The potentials have no explicit long-range electrostatics. PET-MAD's energies favour large dipoles more than r²SCAN's do, so it probably exaggerates differences between layers. The slab's free faces can set its gap. The melt's height is fixed by an assumed volume for each oxide, which the added thickness mostly repeats.", "note": "This is one small glass. Its step scatters from glass to glass by 0.6 to 1.2 V, depending on the layer, so only the mean of many is a prediction. A state's shares are as the DFT code divides it among the atoms, and another division would give other shares.", "zero_of_the_shifts": "The blank only adds HfO₂ to HfO₂, which should shift nothing, yet its vacuum step lies 0.26 ± 0.05 V from that of the stack with no layer, for an unknown cause. So the zero of these shifts is unsure by about that much, and those from the blank were mostly more negative than the measured ones. This layer's mean shift is negative from the blank and positive from the stack with no layer, so the calculation doesn't show which way it moves a threshold.", "threshold_shift_of_all_cells_V": {"mean": -0.152, "standard_error": 0.068, "cells": 128, "mean_from_the_stack_with_no_layer": 0.113}, "r2SCAN": {"vacuum_step_hafnia_less_silica_eV": -1.785, "slab_gap_eV": 4.038, "highest_filled_state_shares": {"Si": 0.0, "O": 0.94, "Hf": 0.05, "Ga": 0.0, "Zr": 0.0}, "lowest_empty_state_shares": {"Si": 0.01, "O": 0.44, "Hf": 0.52, "Ga": 0.01, "Zr": 0.02}, "threshold_shift_V": 0.366, "largest_force_left_eV_per_angstrom": 0.084, "dopants": {"Ga": {"effective_coordination_number": 4.37, "oxygen_bond_angstrom": 1.901, "share_of_its_oxygens_on_Si": 0.78, "share_of_its_oxygens_on_Hf": 0.44}, "Zr": {"effective_coordination_number": 5.3, "oxygen_bond_angstrom": 2.077, "share_of_its_oxygens_on_Si": 0.54, "share_of_its_oxygens_on_Hf": 0.43}}, "Si_O_Si_bridges": 39, "oxygens_on_one_Si": 19, "O_O_bonds": 0}, "structure_from_the_learned_potentials": {"cell_angstrom": [10.5, 10.5, 29.0], "elements": "Si O O Si Si Si Si O O Si Si O Si O O O O O O Si O O Si O O O O Si O Si O Si O O O O O O Si O O O Si O Si O Si Si O Si O Si Si O O Si O O O O O O O Si O Si O O O O O O O O O Hf Hf Hf O O O Hf O Hf O Hf O Hf Hf Hf O O O Hf O O Hf Hf O O Hf Hf O O O Hf O O Hf O O Hf O O O O O Hf Hf O O Hf O O Hf O O Hf Hf O O O O O O O O O O O Hf O O O O Ga O O O Zr O Ga Zr O O Zr O O O O O Zr Zr O Zr O O", "tags": "00011000001101010111011001100101111101110100111110001101111001001010101012121222221222212211211211212121112211121121212211221222211121121121112211111111111111111111111", "positions_angstrom": [[0.76, 0.581, 5.901], [4.452, 4.374, 8.067], [8.65, 3.185, 6.79], [8.694, 10.114, 13.181], [1.347, 7.762, 14.684], [4.683, 7.5, 6.601], [5.706, 1.906, 5.994], [0.191, 9.733, 6.608], [2.17, 0.05, 5.249], [8.631, 1.666, 6.201], [6.457, 7.076, 10.515], [4.929, 6.767, 10.136], [9.533, 9.768, 7.75], [2.02, 4.26, 13.126], [4.379, 6.017, 5.988], [2.423, 6.477, 14.956], [1.183, 1.844, 6.826], [9.664, 2.011, 10.295], [0.409, 2.266, 13.449], [9.407, 3.624, 10.438], [5.341, 3.475, 5.729], [5.553, 9.977, 9.207], [6.365, 1.336, 13.038], [3.704, 10.429, 7.504], [3.813, 7.754, 7.957], [2.722, 10.283, 11.705], [8.085, 3.981, 11.282], [9.352, 4.511, 7.394], [2.787, 3.875, 6.09], [4.24, 3.638, 16.417], [4.206, 8.718, 5.61], [1.054, 3.181, 12.282], [10.171, 10.062, 9.225], [7.96, 1.085, 13.227], [1.366, 8.73, 16.006], [0.109, 4.141, 11.42], [7.197, 1.58, 5.451], [6.662, 8.616, 10.992], [3.243, 4.341, 9.194], [5.334, 4.882, 16.211], [8.646, 0.603, 7.444], [3.826, 4.05, 10.682], [1.56, 3.396, 7.038], [2.054, 3.38, 8.583], [3.505, 7.168, 9.46], [4.852, 3.547, 18.174], [2.918, 8.714, 12.055], [3.127, 1.268, 11.263], [2.707, 8.044, 10.565], [7.62, 7.162, 7.749], [9.89, 1.242, 5.208], [4.726, 0.668, 8.534], [6.486, 10.128, 10.503], [5.615, 0.73, 14.316], [8.622, 8.436, 7.746], [9.366, 0.427, 10.348], [7.35, 6.723, 9.255], [3.897, 1.336, 9.803], [4.379, 8.321, 12.598], [9.582, 4.357, 8.99], [0.354, 4.46, 6.759], [1.823, 8.384, 13.243], [4.675, 0.869, 5.274], [4.265, 4.461, 6.443], [7.807, 0.314, 9.971], [3.661, 10.243, 5.879], [2.617, 5.838, 9.241], [8.454, 5.859, 7.165], [10.387, 7.092, 14.623], [5.608, 1.663, 7.611], [1.8, 2.209, 11.213], [6.298, 7.531, 6.862], [10.048, 3.386, 18.217], [6.68, 1.567, 23.79], [7.654, 5.539, 19.528], [5.242, 1.566, 22.264], [5.829, 1.554, 18.086], [10.498, 5.061, 22.26], [6.355, 10.315, 21.977], [9.125, 5.06, 23.728], [3.829, 6.821, 21.784], [10.492, 1.565, 22.261], [4.608, 1.999, 16.465], [5.24, 8.567, 22.27], [3.827, 10.319, 21.781], [7.828, 10.314, 23.362], [9.087, 3.306, 21.776], [3.851, 6.883, 19.59], [7.83, 6.813, 23.362], [7.831, 3.31, 23.36], [7.534, 6.372, 14.365], [8.202, 5.33, 16.904], [3.869, 8.571, 23.742], [0.913, 4.829, 18.284], [5.177, 7.862, 15.272], [9.08, 6.816, 21.777], [3.679, 10.143, 19.646], [9.011, 10.116, 19.671], [1.428, 8.566, 23.789], [10.48, 5.241, 20.093], [2.578, 6.816, 23.366], [9.036, 3.481, 16.348], [6.364, 3.314, 21.969], [10.209, 1.274, 20.07], [2.138, 0.144, 18.465], [3.605, 3.596, 19.773], [1.114, 3.313, 21.969], [6.686, 5.062, 23.79], [0.562, 1.543, 18.312], [5.075, 8.588, 20.067], [2.536, 5.302, 19.519], [2.58, 3.313, 23.363], [7.32, 0.251, 18.654], [2.471, 0.623, 15.009], [1.107, 6.815, 21.976], [2.509, 8.484, 19.812], [1.105, 10.316, 21.975], [9.194, 6.731, 19.697], [2.576, 10.317, 23.366], [9.121, 8.566, 23.732], [5.446, 6.822, 18.06], [6.458, 8.736, 18.258], [3.871, 1.566, 23.738], [3.836, 3.312, 21.78], [6.557, 4.91, 18.098], [6.356, 6.816, 21.978], [1.434, 5.063, 23.789], [10.492, 8.566, 22.262], [5.247, 5.063, 22.265], [7.746, 8.266, 16.832], [10.169, 10.1, 18.018], [7.824, 8.384, 19.644], [9.077, 10.316, 21.775], [4.998, 5.124, 20.137], [4.732, 1.586, 19.896], [6.681, 8.565, 23.792], [2.003, 2.904, 18.8], [9.814, 9.941, 14.319], [1.428, 1.569, 23.79], [10.5, 6.818, 17.985], [0.595, 0.839, 14.766], [7.275, 2.948, 17.525], [3.874, 5.064, 23.734], [9.121, 1.56, 23.735], [6.082, 2.97, 12.912], [3.998, 1.428, 14.649], [6.978, 6.394, 11.858], [3.683, 3.418, 14.793], [3.828, 1.903, 12.61], [4.146, 3.988, 12.659], [2.929, 7.299, 17.721], [1.851, 4.654, 15.024], [1.2, 8.632, 18.113], [5.896, 0.54, 11.684], [4.933, 10.154, 17.993], [7.343, 4.637, 13.051], [5.272, 5.434, 13.327], [10.336, 8.547, 20.097], [9.538, 10.164, 11.773], [0.341, 4.579, 16.081], [2.855, 4.534, 16.774], [6.074, 7.671, 13.447], [4.127, 6.614, 16.242], [8.416, 3.772, 14.509], [8.75, 6.936, 15.763], [7.571, 8.997, 13.455], [10.29, 1.741, 16.328]]}, "structure_after_r2SCAN": {"cell_angstrom": [10.5, 10.5, 29.0], "elements": "Si O O Si Si Si Si O O Si Si O Si O O O O O O Si O O Si O O O O Si O Si O Si O O O O O O Si O O O Si O Si O Si Si O Si O Si Si O O Si O O O O O O O Si O Si O O O O O O O O O Hf Hf Hf O O O Hf O Hf O Hf O Hf Hf Hf O O O Hf O O Hf Hf O O Hf Hf O O O Hf O O Hf O O Hf O O O O O Hf Hf O O Hf O O Hf O O Hf Hf O O O O O O O O O O O Hf O O O O Ga O O O Zr O Ga Zr O O Zr O O O O O Zr Zr O Zr O O", "tags": "00011000001101010111011001100101111101110100111110001101111001001010101012121222221222212211211211212121112211121121212211221222211121121121112211111111111111111111111", "positions_angstrom": [[0.76, 0.581, 5.901], [4.452, 4.374, 8.067], [8.65, 3.185, 6.79], [8.92, 10.119, 13.106], [1.638, 7.666, 14.615], [4.683, 7.5, 6.601], [5.706, 1.906, 5.994], [0.191, 9.733, 6.608], [2.17, 0.05, 5.249], [8.631, 1.666, 6.201], [6.429, 7.002, 10.471], [4.915, 6.666, 10.093], [9.533, 9.768, 7.75], [2.199, 4.207, 13.042], [4.379, 6.017, 5.988], [2.775, 6.438, 14.835], [1.183, 1.844, 6.826], [9.687, 1.984, 10.221], [0.607, 2.185, 13.439], [9.477, 3.593, 10.422], [5.341, 3.475, 5.729], [5.627, 9.995, 9.154], [6.55, 1.298, 12.958], [3.704, 10.429, 7.504], [3.813, 7.754, 7.957], [2.836, 10.274, 11.709], [8.169, 3.947, 11.285], [9.352, 4.511, 7.394], [2.787, 3.875, 6.09], [4.64, 3.629, 16.316], [4.206, 8.718, 5.61], [1.177, 3.139, 12.264], [10.299, 10.055, 9.162], [8.146, 1.072, 13.129], [1.668, 8.668, 15.895], [0.187, 4.072, 11.42], [7.197, 1.58, 5.451], [6.571, 8.546, 10.974], [3.246, 4.331, 9.182], [5.76, 4.827, 16.061], [8.646, 0.603, 7.444], [3.879, 4.017, 10.642], [1.56, 3.396, 7.038], [2.054, 3.38, 8.583], [3.504, 7.136, 9.433], [5.289, 3.508, 18.024], [3.032, 8.702, 12.009], [3.209, 1.258, 11.257], [2.763, 8.054, 10.533], [7.62, 7.162, 7.749], [9.89, 1.242, 5.208], [4.726, 0.668, 8.534], [6.56, 10.069, 10.453], [5.79, 0.59, 14.176], [8.622, 8.436, 7.746], [9.525, 0.387, 10.318], [7.358, 6.698, 9.238], [3.949, 1.335, 9.801], [4.476, 8.296, 12.561], [9.582, 4.357, 8.99], [0.354, 4.46, 6.759], [1.945, 8.373, 13.182], [4.675, 0.869, 5.274], [4.265, 4.461, 6.443], [7.982, 0.064, 9.992], [3.661, 10.243, 5.879], [2.594, 5.82, 9.244], [8.454, 5.859, 7.165], [10.711, 6.934, 14.533], [5.608, 1.663, 7.611], [1.871, 2.162, 11.171], [6.298, 7.531, 6.862], [10.52, 3.371, 18.101], [7.246, 1.536, 23.608], [8.172, 5.473, 19.4], [5.808, 1.535, 22.082], [6.294, 1.536, 17.922], [11.063, 5.03, 22.078], [6.92, 10.284, 21.795], [9.691, 5.029, 23.546], [4.394, 6.79, 21.603], [11.058, 1.534, 22.079], [5.039, 2.001, 16.298], [5.806, 8.536, 22.088], [4.392, 10.288, 21.6], [8.393, 10.283, 23.18], [9.652, 3.274, 21.595], [4.355, 6.862, 19.41], [8.396, 6.782, 23.18], [8.397, 3.279, 23.178], [7.731, 6.394, 14.204], [8.604, 5.375, 16.778], [4.435, 8.54, 23.56], [1.411, 4.792, 18.132], [5.514, 7.907, 15.161], [9.646, 6.784, 21.596], [4.179, 10.118, 19.481], [9.503, 10.082, 19.494], [1.994, 8.535, 23.607], [11.004, 5.204, 19.949], [3.143, 6.784, 23.185], [9.437, 3.49, 16.243], [6.929, 3.283, 21.787], [10.723, 1.244, 19.901], [2.603, 0.109, 18.363], [4.075, 3.574, 19.622], [1.68, 3.282, 21.787], [7.252, 5.03, 23.608], [1.026, 1.53, 18.143], [5.602, 8.566, 19.888], [3.051, 5.284, 19.392], [3.145, 3.282, 23.181], [7.791, 0.232, 18.508], [2.709, 0.647, 15.079], [1.672, 6.784, 21.794], [3.036, 8.446, 19.677], [1.67, 10.285, 21.794], [9.701, 6.678, 19.526], [3.141, 10.286, 23.184], [9.687, 8.534, 23.55], [5.927, 6.797, 17.879], [6.924, 8.747, 18.077], [4.436, 1.535, 23.556], [4.401, 3.281, 21.599], [6.982, 4.906, 18.022], [6.921, 6.785, 21.796], [2.0, 5.032, 23.607], [11.057, 8.535, 22.08], [5.812, 5.032, 22.083], [8.125, 8.343, 16.59], [10.64, 10.078, 17.851], [8.356, 8.334, 19.39], [9.643, 10.285, 21.593], [5.543, 5.082, 19.936], [5.252, 1.555, 19.742], [7.247, 8.534, 23.61], [2.494, 2.866, 18.636], [9.949, 9.89, 14.316], [1.994, 1.538, 23.609], [11.01, 6.764, 17.866], [0.835, 0.724, 14.71], [7.726, 2.95, 17.416], [4.44, 5.033, 23.552], [9.686, 1.529, 23.553], [6.23, 2.928, 12.931], [4.233, 1.386, 14.593], [6.995, 6.314, 11.785], [3.903, 3.403, 14.742], [3.935, 1.886, 12.586], [4.314, 3.962, 12.584], [3.408, 7.301, 17.56], [2.241, 4.593, 14.929], [1.662, 8.599, 18.011], [6.042, 0.588, 11.576], [5.395, 10.151, 17.812], [7.491, 4.612, 13.056], [5.364, 5.418, 13.358], [10.862, 8.525, 19.917], [9.846, 10.21, 11.756], [0.77, 4.508, 15.988], [3.298, 4.579, 16.721], [6.263, 7.721, 13.296], [4.54, 6.564, 16.065], [8.692, 3.808, 14.444], [9.011, 6.94, 15.55], [7.796, 8.989, 13.234], [10.573, 1.699, 16.227]]}, "run_times": ["melt and quench of 2 cells with the learned potential PET-MAD, 64 runs (167 atoms): 3,161 to 8,061 s each on 4 vCPUs (AMD EPYC).", "r²SCAN relaxation, 128 runs (167 atoms): 102 to 1,540 s each on 16 vCPUs (AMD EPYC, Intel Xeon).", "HSE06 single point, 4 runs (167 atoms): 429 to 644 s each on 16 vCPUs (AMD EPYC)."]}